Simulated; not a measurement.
{"formula": "RbFeZrSe3", "space_group": "P2_1/m", "property": "band gap", "method": {"name": "HSE06, without phonons or spin–orbit coupling", "program": "dft", "known_error": "In our tests on 44 magnetic insulators of 3d metals, HSE06 missed the measured gap, mostly an edge of absorption, by 0.7 eV on average, and was usually too wide."}, "notes": ["Whether the gap is direct is judged in the zone of the magnetic cell, which is twice as large as the crystal's primitive cell and folds its bands.", "HSE06 can open a false gap in a magnetic chalcogenide, pnictide or intermetallic compound of V, Cr, Fe, Co or Ni that is really a metal, or make a real gap far too wide: in one of our tests three times the measured one.", "The remaining notes are on the crystal's structure and ground state.", "r²SCAN's large moments can open a gap in a chalcogenide or pnictide of Fe, Co or Ni that is really a metal, as FeSe is, though a real gap may also be over twice as wide.", "r²SCAN+rVV10 can choose the wrong magnetic order, or give one to a crystal that really has none."], "values": {"band_gap_eV": 0.92, "gap_type": "direct", "least_direct_gap_eV": 0.92}, "structure": {"cell": {"a": 8.993, "b": 3.887, "c": 9.778, "beta": 114.09}, "sites": [["Rb", "2e", 0.2347, 0.25, 0.2534], ["Fe", "2e", 0.095, 0.25, 0.6156], ["Zr", "2e", 0.6944, 0.25, 0.1594], ["Se", "2e", 0.1115, 0.25, 0.8691], ["Se", "2e", 0.5246, 0.25, 0.8507], ["Se", "2e", 0.7928, 0.25, 0.4642]], "relaxed_in": "r²SCAN+rVV10", "starting_structure": "a calculated one from the Alexandria database"}, "ground_state": {"method": "r²SCAN+rVV10", "program": "dft", "energy_above_hull_meV_per_atom": 0, "band_gap_eV": 0.28, "magnetic_order": "antiferromagnetic"}, "run_times": {"this_property": ["HSE06 single point with band energies, 3 runs (24 atoms, 18 k-points, spin-polarised): from 51 s (bands at 8 k-points) to 3.4 min (bands at 7 k-points) on 32 vCPUs, summing to 5.9 min.", "PBEsol+U single point, 4 runs (24 atoms, 6 k-points, spin-polarised): 22 to 30 s each on 4 vCPUs (Intel Xeon), summing to 1.8 min.", "PBEsol+U search for the lowest filling of the orbitals (24 atoms, 6 k-points, spin-polarised, light settings): 4.3 min on 4 vCPUs (Intel Xeon).", "Together these used 3.6 vCPU-hours."]}}